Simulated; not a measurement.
{"formula": "BaSnBi2", "space_group": "Cmcm", "property": "relaxed structure and formation energy", "method": {"name": "r²SCAN+rVV10", "program": "dft"}, "notes": ["A learned potential took the relaxation's first steps, and DFT finished it. No distortion of lower symmetry was looked for, except any that an order of spins or orbitals brings, so the crystal may be unstable against one.", "The values with spin–orbit coupling rest on a further run, with no atom moved. All the others leave it out.", "The hull is built from a list of measured and predicted phases of these elements, in the same method. Most of those were relaxed by a learned potential and then loosely by DFT, which in a few left the potential's cell as it was.", "Without spin–orbit coupling, which lowers free atoms of Tl, Pb, Bi and Po, the cohesive energy is too high.", "The states at the Fermi level are averaged over about 0.1 eV.", "The formation energy is relative to bcc Ba, grey Sn and rhombohedral Bi.", "Our list of phases has no other structure of this formula, so none was compared."], "values": {"formation_energy_eV_per_atom": -0.503, "energy_above_hull_meV_per_atom": 110, "cohesive_energy_eV_per_atom": 3.2, "band_gap_eV": 0.0, "states_at_fermi_level_per_eV_per_atom": 0.43, "unenhanced_sommerfeld_coefficient_mJ_per_K2_per_mol_of_atoms": 1.0, "density_g_per_cm3": 8.11, "volume_Å3_per_atom": 34.51, "magnetic_order": "none", "formation_energy_with_spin_orbit_eV_per_atom": -0.512, "band_gap_with_spin_orbit_eV": 0.0, "states_at_fermi_level_with_spin_orbit_per_eV_per_atom": 0.46, "dimensions_of_bonding": 3, "is_polar": false, "nearest_neighbours_Å": {"Bi–Bi": 3.18, "Sn–Bi": 3.27, "Ba–Sn": 3.53}, "neighbours": {"Ba": "3 Sn (1 at 3.53 and 2 at 3.63 Å) and 10 Bi (4 at 3.73, 4 at 3.82 and 2 at 4.33 Å)", "Sn": "6 Bi (4 at 3.27 and 2 at 3.38 Å) and 3 Ba (1 at 3.53 and 2 at 3.63 Å)", "Bi": "4 Bi (1 at 3.18, 1 at 3.69 and 2 at 4.10 Å), 3 Sn (2 at 3.27 and 1 at 3.38 Å) and 5 Ba (2 at 3.73, 2 at 3.82 and 1 at 4.33 Å)"}, "lowest_mixture_of_other_formulas": [{"formula": "BaBi2", "space_group": "P2_1/m", "share_of_atoms": 0.75, "formation_energy_eV_per_atom": -0.817, "structure_is_by_analogy": true}, {"formula": "Sn", "share_of_atoms": 0.25}], "energy_above_that_mixture_meV_per_atom": 110}, "structure": {"cell": {"a": 4.827, "b": 12.473, "c": 9.171}, "sites": [["Ba", "4c", 0, 0.0634, 0.25], ["Sn", "4c", 0, 0.7805, 0.25], ["Bi", "8f", 0, 0.3778, 0.049]], "relaxed_in": "r²SCAN+rVV10", "before_relaxation": {"source": "a calculated one from the Alexandria database", "space_group": "C2/m", "cell": {"a": 12.522, "b": 5.004, "c": 9.152, "beta": 90.46}, "sites": [["Ba", "4i", 0.0659, 0, 0.2505], ["Sn", "4i", 0.2174, 0, 0.75], ["Bi", "4i", 0.3754, 0, 0.4493], ["Bi", "4i", 0.3776, 0, 0.0511]]}}, "notes_on_the_results": {"notes": ["The crystal's relaxation began in space group C2/m with 8 atoms in the primitive cell, and ended within 0.03 Å of the higher symmetry of space group Cmcm.", "No moments survive from a start with parallel spins."], "on_the_method": {"known_error": "On compounds with a large volume per atom in our tests, it missed measured formation enthalpies by 0.06 eV per atom and volumes by 1.7% on average. Its competing phases and elements may have used any of our builds. Put on one zero, their energies agreed within 0.13 meV per atom in nine of ten, but about one magnetic run in fifty ended in another state."}}, "run_times": {"relaxation_and_ground_state": ["The learned potential PET-MAD, first guess at the structure, which DFT may not use (8 atoms): 33 s on 4 vCPUs (AMD EPYC).", "r²SCAN+rVV10 single point, 2 runs (8 atoms): 10 s (108 k-points, light settings) and 12 s (30 k-points, spin-polarised) on 4 vCPUs (AMD EPYC).", "r²SCAN+rVV10 single point (8 atoms, 108 k-points, spin-polarised, light settings): 10 s on 16 vCPUs (AMD EPYC).", "r²SCAN+rVV10 relaxation, 2 runs (8 atoms): 16 s (128 k-points, 8 steps) and 32 s (320 k-points, 7 steps) on 16 vCPUs (AMD EPYC).", "r²SCAN+rVV10 single point with band energies (8 atoms, 200 k-points, bands at 236 k-points): 17 s on 16 vCPUs (AMD EPYC).", "r²SCAN+rVV10 single point with density of states (8 atoms, 72 k-points, 576-point k-mesh for the density of states): 11 s on 16 vCPUs (AMD EPYC).", "r²SCAN+rVV10+SOC single point with density of states (8 atoms, 72 k-points, 576-point k-mesh for the density of states): 36 s on 16 vCPUs (AMD EPYC).", "Together these used 36 vCPU-minutes."]}}